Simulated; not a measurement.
{"formula": "RbBe2Br5", "space_group": "C2", "property": "refractive index and optical absorption", "method": {"name": "r²SCAN+rVV10 by independent particles, moved to HSE06's gap, without excitons, local fields, phonons or spin–orbit coupling", "program": "dft", "known_error": "In our tests on 54 crystals with direct gaps over 1.2 eV, it missed the refractive index measured below the gap by 3% on average, while Abbe numbers were about a quarter too high, and absorption near the edge was often only half the measured."}, "notes": ["The onsets rest on HSE06's gap, which is too narrow in such halides, and leave out excitons, which lower a real edge and so take back part of that error. In our tests on five, that gap lay from 1.5 eV under the measured edge of absorption to 0.3 above it.", "The remaining notes are on the crystal's structure and ground state.", "The gap of a halide in r²SCAN+rVV10 is typically 25 to 35% too narrow, by our tests."], "caution": "Some of these results are doubtful; see the notes after them.", "values": {"refractive_index_at_long_wavelengths": 1.78, "electronic_permittivity": 3.18, "refractive_index_at_589_nm": 1.81, "birefringence_at_long_wavelengths": 0.005, "birefringence_at_589_nm": 0.005, "abbe_number": 40, "onset_of_direct_absorption_at_1_per_μm_eV": 6.16, "onset_above_band_gap_eV": 0.09, "onset_of_direct_absorption_at_10_per_μm_eV": 6.89, "direct_absorption_at_589_nm_per_μm": 0, "efficiency_of_an_ideal_solar_cell_0.5_μm_thick_by_direct_absorption_percent": 0.0}, "structure": {"cell": {"a": 10.962, "b": 5.491, "c": 7.434, "beta": 99.25}, "sites": [["Rb", "2a", 0, 0, 0], ["Be", "4c", 0.1646, 0.681, 0.5904], ["Br", "2b", 0, 0.9141, 0.5], ["Br", "4c", 0.1623, 0.5001, 0.8407], ["Br", "4c", 0.1791, 0.4433, 0.3571]], "relaxed_in": "r²SCAN+rVV10", "starting_structure": "a guess, made by putting other elements into another crystal's structure, and relaxing or resizing it with learned potentials"}, "ground_state": {"method": "r²SCAN+rVV10", "program": "dft", "energy_above_hull_meV_per_atom": 0, "magnetic_order": "none"}, "notes_on_the_results": {"notes": ["Every transition is moved up by 0.60 eV, which makes the least direct gap 6.08 eV, as in HSE06. That is also its band gap, to within 0.02 eV.", "The transition across r²SCAN+rVV10's least direct gap, at Γ, is allowed: its Kane energy 2|p|²/m is 4.03 eV, as a mean over polarisations. That is summed over the 2 transitions within about 0.03 eV of the lowest.", "Some polarisation reaches 1 per μm at 6.13 eV, and at 6.28 eV all of them do, a spread of 0.15 eV. The first polarisation lies nearly perpendicular to the bc plane and the last nearly perpendicular to the ab plane, 81° apart.", "Up to 13 eV, the mean ε₂, smoothed by 0.1 eV, has a peak of 6.1 at 8.8 eV.", "Spin–orbit coupling, which is left out, narrows the least direct gap by 0.17 eV, and may move the onsets by as much."]}, "run_times": {"this_property": ["HSE06 single point with band energies (8 atoms, 30 k-points, bands at 6 k-points): 13 s on 16 vCPUs (Intel Xeon).", "r²SCAN+rVV10 single point with independent-particle optics (8 atoms, 72 k-points, 36-point k-mesh for the optics, 64 bands, k·p interpolation between the k-points): 42 s on 4 vCPUs (Intel Xeon).", "r²SCAN+rVV10 single point with independent-particle optics (8 atoms, 72 k-points, 1 k-point for the optics, 23 empty bands): 28 s on 4 vCPUs (Intel Xeon).", "Together these used 8.1 vCPU-minutes."]}}